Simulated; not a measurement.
{"property": "adsorption energy", "adsorbate": "Hf(OMe)4", "adsorbate_name": "tetramethoxohafnium", "adsorbate_formula": "C4H12HfO4", "surface": "bare Cu₂O(111)", "series": ["Adsorption of compounds of Hf on bare Cu₂O(111), changing the ligands", "Adsorption of Hf(OMe)4 on bare oxides, changing the oxide"], "definition": "The energy of the slab with one adsorbate, less those of the relaxed clean slab and the free adsorbate, so that a negative one means binding. It has no zero-point, thermal or spin–orbit term.", "method": "Plane-wave PAW DFT, with a dipole correction and Gaussian smearing of 0.01 eV, extrapolated to none. r²SCAN+rVV10 relaxed the slabs at a cutoff of 570 eV with the Γ point. rev-vdW-DF2, RPBE-D3, HSE06-D3 and ωB97M-V are self-consistent single points on those structures, at 510 eV (570 for ωB97M-V). D3 is the dftd3 library's, with zero damping for RPBE and Becke–Johnson damping for HSE06. The free adsorbate is in a box, at Γ, relaxed from a conformer that the learned potential OrbMol chose. The DFT code's cutoffs are the middle of a smooth edge, and its single points have its search for lower electronic states. The slab's runs have no spin, and that with the adsorbate was tested for a magnetic state.", "slab": "The slab was cut from the bulk crystal, with 4 trilayers, of which the lowest 2 are held. Its back is bare and relaxed. Its cell has 32 O and 64 Cu, and one adsorbate on one side, which is 0.81 per nm².", "search": "The learned potential PET-MAD with D3 and another learned potential proposed poses from 240 starts and 48 further moves. DFT took a few steps in 10 trials, and went on to relax 5. The search was for the whole molecule, and didn't look for its reactions, whose products may lie much lower. Starts were put in contact, so a barrier may lie between the gas and a structure here.", "known_errors": "Against 25 measured energies of small molecules on bare MgO, TiO₂ and ZnO, r²SCAN+rVV10 passed our check. It missed them by 0.12 eV on average (20% of their mean), always binding too strongly, and changes between like cases by 0.08 eV (23%). The other methods' errors in the energies were 9% in rev-vdW-DF2, 17% in RPBE-D3, 24% in HSE06-D3 and 19% in ωB97M-V. None of those adsorbates had Hf, so this case counts as unchecked. In 76 adsorptions of molecules on silicon and, less often, its oxide and nitride, mostly weak ones, the mean differences from our values corrected to CCSD(T) were 8% (0.05 eV) for r²SCAN+rVV10, 10% for rev-vdW-DF2, 12% for ωB97M-V, 15% for RPBE-D3 and 17% for HSE06-D3. In 70 random cases, two searches that were at least as thorough as this one differed by over 0.05 eV in five (by up to 1.2 eV, or about 50%), and in a sixth only one of them found a minimum with the molecule whole. So a lower structure is missed in a few per cent or more. In 25 cases, 1.3 to 2 times the area moved the energy by 0.02 eV on average (1%), and 0.19 at most. In 27 cases on nine crystalline faces, a slab half as thick again moved it by 0.01 eV on average (1%) and 0.08 at most, but on rutile TiO₂(110) the thickness moved it by up to 0.3 eV (12%).", "notes": ["This is the stoichiometric face, whose singly bonded Cu have sunk sideways, 1.6 Å from their sites, and move easily. A face without them may be more stable, and wasn't tried.", "The energies count from a single molecule, but its vapour can be largely dimers or larger clusters, from which it would bind less strongly.", "Relaxed again without the adsorbate, the slab ended 0.12 eV below its first form in r²SCAN+rVV10, and the energies count from that lower one. The search was then made again on the lowered slab, and its counts are of that second one."], "adsorption_energy_eV": {"r²SCAN+rVV10": -3.43, "rev-vdW-DF2": -2.91, "RPBE-D3": -3.0, "HSE06-D3": -3.67, "ωB97M-V": -3.82}, "agreement": "The 5 functionals agree on the sign. They span 0.91 eV, or 27% of r²SCAN+rVV10's value.", "log10_of_the_desorption_rate_per_s": {"about": "Only an estimate, which takes the binding energy for the barrier. Its prefactor of 1e16 per second is assumed, and could be off by two or three powers of ten. Each 0.1 eV of error in the energy is about another, and r²SCAN+rVV10 mostly binds too strongly, so the true rate is probably higher, and may lie outside the range. A reaction may come first.", "150 °C": {"r²SCAN+rVV10": -25, "range_over_the_functionals": [-29, -19]}, "300 °C": {"r²SCAN+rVV10": -14, "range_over_the_functionals": [-18, -10]}}, "in_r²SCAN+rVV10": {"geometry": {"about": "A bond here is a distance within 0.4 Å of the sum of two covalent radii, or 0.3 Å with H.", "binding": "Its Hf is bonded to 1 O of the surface; 2 of its O are each bonded to 1 Cu of the surface.", "bonds_to_the_surface": {"adsorbate Hf (which had bonds to 4 O) to surface O (which had bonds to 3 Cu)": {"ang": [2.1], "bond_index_ICOBI": [0.58]}, "adsorbate O (which had bonds to 1 C and 1 Hf) to surface Cu (which had bonds to 1 O)": {"ang": [1.87, 1.87], "bond_index_ICOBI": [0.32, 0.32]}}, "height_of_its_lowest_O_over_the_outermost_O_ang": 1.15, "its_most_changed_bonds_free_and_adsorbed_ang": {"Hf–O": [[1.916, 2.127], [1.916, 2.121], [1.916, 1.898], [1.916, 1.92]], "C–O": [[1.392, 1.435], [1.391, 1.434], [1.391, 1.396], [1.392, 1.396]]}, "largest_move_in_the_slab_but_for_H_ang": {"Cu": 1.32}, "shortest_distance_to_its_periodic_images_ang": 4.09}, "parts_of_the_energy_eV": {"straining_the_slab": 1.12, "straining_the_adsorbate": 1.78, "between_its_periodic_images_without_the_slab": 0.0, "joining_the_two_in_those_shapes": -6.33}, "rVV10's_term_within_the_whole_eV": -0.72, "bader_charges_e": {"net_on_the_adsorbate's_atoms": 0.08, "at_its_closest_bonds_before_and_after": {"adsorbate Hf (which had bonds to 4 O)": [2.65, 2.66], "surface O (which had bonds to 3 Cu)": [-1.07, -1.22], "adsorbate O (which had bonds to 1 C and 1 Hf)": [-1.27, -1.21], "surface Cu (which had bonds to 1 O)": [0.33, 0.59]}}, "dipole_of_the_free_adsorbate_debye": 0.01, "shift_of_the_vacuum_level_on_adsorption_eV": -0.86, "other_relaxed_structures": [{"binding": "Its Hf is bonded to 1 O of the surface; 1 of its O is bonded to 1 Cu of the surface; 2 of its H are each bonded to 1 Cu of the surface; 2 of its C are each bonded to 1 Cu of the surface.", "closest_bonds": ["adsorbate Hf (which had bonds to 4 O) to surface O (which had bonds to 3 Cu), 2.18 Å", "adsorbate O (which had bonds to 1 C and 1 Hf) to surface Cu (which had bonds to 1 O), 1.89 Å"], "energy_from_the_same_zero_eV": -2.66}], "structure": {"about": "In Å, from the slab's nearest atom, with z along the outward normal.", "cell_ang": [[11.965, 0.0, 0.0], [-5.982, 10.362, 0.0], [0.0, 0.0, 33.0]], "adsorbate": ["Hf 1.09 2.34 2.28", "C 3.93 0.85 2.98", "O 2.67 1.46 2.92", "H 3.88 -0.17 2.57", "H 4.67 1.42 2.40", "H 4.27 0.79 4.01", "C 0.25 -0.59 2.75", "O 0.19 0.48 1.79", "H -0.64 -1.22 2.64", "H 1.15 -1.20 2.59", "H 0.27 -0.18 3.76", "C 3.13 4.58 2.77", "O 2.20 4.09 1.80", "H 3.18 5.67 2.70", "H 4.13 4.16 2.59", "H 2.80 4.30 3.77", "C -0.52 3.22 5.01", "O 0.10 2.88 3.81", "H 0.05 2.83 5.86", "H -0.58 4.31 5.11", "H -1.53 2.81 5.05"], "nearest_atoms_of_the_slab": ["Cu 0.00 0.00 0.00", "Cu 2.57 4.56 0.02", "O 0.02 2.92 0.57", "O 2.69 -2.13 0.76", "O 5.73 3.49 0.66", "Cu 4.46 2.46 -0.13", "Cu 2.94 -0.51 -0.02", "Cu 1.40 2.23 -0.59", "Cu 1.17 -2.78 0.04", "Cu -0.15 4.63 -0.11", "Cu 5.62 5.17 0.05", "Cu -1.59 2.30 -0.10", "O 3.06 1.29 -0.42", "Cu 5.40 -1.02 -0.31", "Cu -2.10 -2.59 -0.08", "O -3.58 -1.81 0.58", "O -0.17 -0.32 -1.80", "O 2.84 5.01 -1.74", "Cu 7.22 2.75 -0.05", "O -0.49 -3.42 -0.43", "Cu 4.09 -3.03 0.08"]}}, "orbital_levels_from_the_vacuum_eV": {"about": "A thin slab's edges differ from a thick crystal's, and may be those of either face. An empty level within 1.2 eV of the vacuum is left out.", "r²SCAN+rVV10": {"free_adsorbate": {"highest_filled": -6.27}, "clean_slab_on_the_mesh": {"highest_filled": -5.03, "lowest_empty": -4.17}, "with_the_adsorbate_on_the_mesh": {"highest_filled": -4.13, "lowest_empty": -3.22, "shares_of_those_on_the_adsorbate": [0.0, 0.0]}}, "HSE06": {"free_adsorbate": {"highest_filled": -7.11}, "clean_slab_on_the_mesh": {"highest_filled": -5.62, "lowest_empty": -3.61}, "with_the_adsorbate_on_the_mesh": {"highest_filled": -4.82, "lowest_empty": -2.76, "shares_of_those_on_the_adsorbate": [0.0, 0.0]}}}, "runs_below": "They are those on the slab with its adsorbate, and any that ran out of memory. The references' had like inputs, and are left out with their warnings. The first steps were stopped after six on purpose, which the DFT code can call a failure.", "run_times": ["run in the DFT code that needed more memory, 9 runs: 59 to 1,033 s each on 8 vCPUs (AMD EPYC, Intel Xeon).", "relaxations with a learned potential, and not DFT, 2 runs (117 atoms): 53 to 68 s each on one shared H100.", "search for poses with the learned potential PET-MAD-S 1.6.0 and D3, 2 runs (117 atoms): 1,265 to 1,936 s each on 16 vCPUs (AMD EPYC, Intel Xeon).", "r²SCAN+rVV10 first steps from several poses in the DFT code, 6 runs (117 atoms): 283 to 1,046 s each on 8 vCPUs (AMD EPYC, Intel Xeon).", "r²SCAN+rVV10 relaxation, 10 runs (117 atoms): 299 to 1,129 s each on 8 vCPUs (AMD EPYC, Intel Xeon).", "r²SCAN+rVV10 single point, 6 runs (117 atoms): 177 to 1,057 s each on 16 vCPUs (AMD EPYC, Intel Xeon).", "rev-vdW-DF2 and RPBE single points (117 atoms): 58 s on 8 vCPUs (AMD EPYC).", "HSE06 single point (117 atoms): 771 s on 8 vCPUs (AMD EPYC).", "ωB97M-V single point (117 atoms): 1,941 s on 16 vCPUs (Intel Xeon)."]}